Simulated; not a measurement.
{"title": "Selective deposition: binding and first reactions of Hacac [acetylacetone (enol)] on methylated amorphous SiO₂ (a model of SiOCH), with 2.8 Si–CH₃ and 1.4 OH per nm²", "notation": "A star marks what is bound to the surface. acac is acetylacetonato.", "series": [{"series": "Selective deposition: Hacac [acetylacetone (enol)] on each surface", "what_changes": "the surface"}, {"series": "Selective deposition: each inhibitor on methylated amorphous SiO₂ (a model of SiOCH), with 2.8 Si–CH₃ and 1.4 OH per nm²", "what_changes": "the inhibitor"}], "method": {"slab": "The slab was cut from a glass that the learned potential PET-MAD-S 1.6 quenched from the melt, and that r²SCAN+rVV10 relaxed to zero stress. Its lower part is held, and the cut bonds there are capped with H or OH. That potential chose which silanols to condense, and CH₃ then took the place of four of the six OH that were left. One OH lies in the open, and the other is sheltered, on a Si that also bears a CH₃. r²SCAN+rVV10 relaxed that, and found none of a learned potential's annealed forms lower. For this record DFT relaxed all but the 34 held atoms of the slab's 109 (Si₂₉C₄H₂₀O₅₆), in a periodic cell of 12.05 by 12.04 Å at 91° (1.45 nm²) that is 32.5 Å high.", "dft": "Plane-wave PAW DFT, with a cutoff of 540 eV (around which the plane waves fade out), the Γ point alone, Gaussian smearing of 0.01 eV and a dipole correction. Each gas is one molecule in a box, at the same cutoff. Structures were converged on r²SCAN+rVV10's own forces, to 0.03 eV/Å unless a doubt says otherwise, by our optimiser, in which a learned potential only chooses the next point. Each energy is then a single point with a search for lower electronic states, magnetic ones included. The values in HSE06-D3(BJ), optB88-vdW, rev-vdW-DF2 and ωB97M-V are such single points on r²SCAN+rVV10's structures, and not those methods' own minima or saddles.", "search_for_poses": "Poses of the whole molecule were proposed by the learned potential PET-MAD-S 1.6.0 and another learned potential, from 240 starts and by brief heating. DFT relaxed 6 of the lowest. The bound state is the lowest that stayed whole, of those and of the reactions' own starts, and a lower one may exist.", "search_for_reactions": "The sorts of reaction were chosen by rule, from the molecule's groups and the face's sites. Each was searched with the potential PET-MAD (PET-MAD-S 1.6, learned from r²SCAN without spin), with D3(BJ) added, from many docked starts at a few sites of each kind and from the lowest poses, by climbing from half-made bonds and by driving them. A second search with a learned potential proposed further paths. DFT followed the likeliest paths of the likeliest sorts, going by their tops and by how firmly their products are held. A product is its own path's, and a lower one may lie at another site. A saddle has a negative curvature in DFT, and was followed down on both sides. No barrier was searched for between the gas, the bound state and a path's own start. A lower path, or another reaction altogether, may exist.", "warnings": "The optimiser's points go through the program's interface for dynamics, which can warn of a trajectory's energy whenever the search jumps to an unrelated structure. A real change of electronic state at a given structure shows against its single point, and is then listed as a doubt.", "states": "All of these are r²SCAN+rVV10's, unless a key names another method. An atom's number is its place in the cell, and a bonded neighbour is any atom within about 1.3 times the sum of the covalent radii, which at a saddle can be a mere contact. Energies count from the surface before the step, with any arriving gas far away. An imaginary wavenumber is from DFT's curvature along a direction that the optimiser's model gave, so its size is a lower limit. A slab's gap and edges are those of the whole thin slab at its k-points, surface states and underside included, so they aren't the material's own. Where a molecule has no bound empty level, its LUMO is a state of its box. The dipole is the whole cell's, and is positive where its positive end is on top. Lists of vibrations hold the other atoms still, and so can give a smaller imaginary one. Positions are those of the molecule and the atoms that hold it, with the vacuum along +z."}, "known_errors": ["This method's transition states missed our check against measurements: r²SCAN+rVV10 put 18 of 19, mostly of small molecules on silicon and metals, lower against the gas than experiments do, and was off by 0.38 eV on average (76% of their mean size, or 3.7 decades in a rate at 250 °C), and rev-vdW-DF2 by 0.30 eV (59%). A second check judged r²SCAN+rVV10's mean errors by pass marks that we fixed beforehand. Its measurements are mostly of small molecules, and its desorptions mostly of weakly bound ones, near 200 K. The 55 free-energy barriers to desorption from metals were 22% off, mostly too high, which passes, but is no better than guessing one value for all (rev-vdW-DF2 was 30% off, mostly too low, and misses). Without Au and Ag r²SCAN+rVV10's error is 32%, which would miss. The 31 on bare oxides and graphite were 18% off, which passes (rev-vdW-DF2 was 29% off, and misses). The 20 prefactors of desorption were 1.5 decades off, mostly too high, which only just passes, but is no better than guessing one value for all. The 16 free-energy barriers to a first reaction on metals were 26% off, mostly too low, which misses (rev-vdW-DF2 was 26% off, mostly too low, and misses). The 14 free-energy barriers to a layer's decomposition on metals were 51% off, mostly too high, which misses, and is no better than guessing one value for all (rev-vdW-DF2 was 50% off, and misses). The worst was four times too high, in a perfect layer that left its fragments no free site, and 3 more layers gave no value. The 10 chances that a precursor reacts at a collision were 4.2 decades off, too high in 8, which misses, and is no better than guessing one value for all (rev-vdW-DF2 was 4.0 decades off, too high in 8, and misses). About half of those references are our estimates from the dose that saturates a face, whereas the calculation is for its best site. The 12 chances that H₂ or CH₄ reacts at a collision with a metal were 1.6 decades off, too high in 12, which passes (rev-vdW-DF2 was 1.0 decades off, too high in 10, and passes). The 43 full layers' densities were 27% off, which misses. On metals the outcome was right for 42 of 43 molecules that react on heating, and 18 of 27 that leave whole, which misses. Another 5 of its slowest cases hadn't ended. No rate was checked for a precursor of Mo, Ru or Hf, on a native oxide, or for any precursor on a layer.", "In r²SCAN+rVV10, 39 bound states moved by 0.02 eV on average (1% of the binding), and by 0.2 eV at most. The tops of 34 fastest reactions moved by 0.11 eV (11% of the barrier): four were lower by 0.1 to 0.5 eV, and three were higher, the worst by 0.8 and 1.2 eV. Once a slower reaction's top fell by 0.5 eV, which made it the fastest. Both searches share their potentials and their rules for sites, so they can miss the same path.", "Outside the rates, energies are electronic ones, extrapolated to no smearing, with no zero-point, thermal or entropy terms and no spin–orbit coupling. They hold for this slab and coverage, and the slab's size wasn't varied for this case.", "The face is one ideal slab, without steps, defects or impurities other than any that its description names, and it carries one such molecule in each cell.", "These are calculated steps on ideal slabs, and no forecast of whether or where a film grows, even where the methods agree. A rule that we built on such steps called 22 of 50 published cases of selective deposition rightly (44%), where always saying “no selectivity” gets 25.", "The SiOCH slab may not be in its lowest form. "], "doubts": ["This is one patch of 1.5 nm² of one glass, whose sites differ from each other and from other patches'. It has strained small rings, and hollows about 5 Å deep. Its methyls are all on top, where a real low-k film also has them inside, and often pores."], "binding": {"value": {"quantity": "adsorption energy, which is negative where it binds. With its sign turned it's the barrier to desorption, if none lies in the way of adsorption", "eV": {"r²SCAN+rVV10": -0.84, "HSE06-D3(BJ)": -0.89, "optB88-vdW": -1.01, "rev-vdW-DF2": -0.79, "ωB97M-V": -0.87}, "agreement": "The slab's 5 methods with dispersion agree on the sign, and span 0.22 eV, or 26% of r²SCAN+rVV10's value."}, "relaxed_poses_above_the_lowest_in_r²SCAN+rVV10_eV": "0.00, 0.06, 0.08, 0.14, 0.16, 0.23. These are the relaxations' own energies, before any search for a lower magnetic state.", "held_by": "1 hydrogen bond between its O and the face's H", "shortest_distances_Å": {"its O to the face's H": 1.67}, "states": {"the surface alone": {"bonded_neighbours_Å": {"O106": "H107 0.96, Si71 1.62", "H107": "O106 0.96"}, "bader_charges_e": {"O106": -1.43, "H107": 0.61}, "gap_eV": {"r²SCAN+rVV10": 6.29, "HSE06-D3(BJ)": 7.33}, "band_edges_from_the_vacuum_eV": {"r²SCAN+rVV10": {"highest_filled": -7.73, "lowest_empty": -1.43}, "HSE06-D3(BJ)": {"highest_filled": -8.57, "lowest_empty": -1.24}}, "dipole_e_Å": -0.13}, "the free molecule": {"bonded_neighbours_Å": {"O112": "C111 1.25"}, "bader_charges_e": {"O112": -1.2}, "homo_lumo_gap_eV": {"r²SCAN+rVV10": 4.08, "HSE06-D3(BJ)": 4.96}}, "the bound molecule": {"bonded_neighbours_Å": {"O106": "H107 0.99, Si71 1.60", "H107": "O106 0.99", "O112": "C111 1.26"}, "bader_charges_e": {"O106": -1.5, "H107": 0.66, "O112": -1.22, "sum over the atoms from the gas": 0.04}, "gap_eV": {"r²SCAN+rVV10": 3.93, "HSE06-D3(BJ)": 4.8}, "dipole_e_Å": 0.01}}, "vibrations": {"method": "r²SCAN+rVV10, harmonic, with imaginary wavenumbers written as negative", "moving_atoms": "C5H9O2", "zero_point_energy_less_the_reactants_eV": 0.06, "wavenumbers_per_cm": [3214, 3189, 3148, 3136, 3095, 3094, 3033, 3024, 2907, 1655, 1600, 1502, 1463, 1462, 1459, 1446, 1392, 1373, 1360, 1284, 1196, 1045, 1038, 1028, 1023, 1014, 993, 961, 931, 813, 788, 656, 636, 553, 523, 411, 386, 252, 193, 163, 122, 110, 84, 68, 57, 49, 40, 27]}, "positions_Å": "Si71 10.13 12.74 14.53; O106 10.92 12.94 15.91; H107 11.85 12.64 16.00; C110 14.18 14.39 15.58; C111 14.34 13.12 16.35; O112 13.45 12.23 16.29; C113 15.52 12.91 17.11; C114 15.74 11.71 17.76; C115 16.99 11.39 18.49; O116 14.86 10.75 17.74; H117 13.16 14.52 15.25; H118 14.83 14.35 14.70; H119 14.50 15.25 16.17; H120 16.29 13.67 17.13; H121 17.46 10.52 18.02; H122 17.69 12.23 18.49; H123 16.76 11.11 19.52; H124 14.10 11.08 17.17"}, "reactions": [{"sort": "condensation of its O–H with the face's O–H group", "equation": "OH* + Hacac → acac* + H₂O", "outcome": "All the structures that it had calculated, on any proposed path, were then linked to their near neighbours. The top that is given is the highest structure on the lowest such chain from the whole molecule to a product of this sort, perhaps at another site. That product is the one given on the surface. The products apart are the first search's, at the same site. Any doubts or notes on a saddle or a path are the first search's. The product has a lower form, which DFT relaxed from another start, and the way to it wasn't calculated.", "doubts": ["Its top is the highest structure on the lowest way through all that DFT's search calculated, and may be no true saddle.", "Some of these results are doubtful; see the notes after them."], "values": [{"quantity": "barrier, from the bound molecule to the approximate top", "eV": {"r²SCAN+rVV10": 1.14, "HSE06-D3(BJ)": 1.22, "optB88-vdW": 1.19, "rev-vdW-DF2": 1.24, "ωB97M-V": 1.07}, "agreement": "The slab's 5 methods with dispersion span 0.17 eV, or 15% of r²SCAN+rVV10's value."}, {"quantity": "energy of the approximate top, from the reactants apart", "eV": {"r²SCAN+rVV10": 0.29, "HSE06-D3(BJ)": 0.33, "optB88-vdW": 0.18, "rev-vdW-DF2": 0.45, "ωB97M-V": 0.2}, "agreement": "The slab's 5 methods with dispersion agree on the sign, and span 0.27 eV, or 93% of r²SCAN+rVV10's value."}, {"quantity": "reaction energy with all the products on the surface, from the reactants apart", "eV": {"r²SCAN+rVV10": 0.03, "HSE06-D3(BJ)": 0.0, "optB88-vdW": -0.16, "rev-vdW-DF2": 0.15, "ωB97M-V": -0.17}, "agreement": "The slab's 5 methods with dispersion disagree on the sign, and span 0.32 eV."}, {"quantity": "reaction energy with the by-product in the gas, from the reactants apart", "eV": {"r²SCAN+rVV10": 0.31, "HSE06-D3(BJ)": 0.22, "optB88-vdW": 0.1, "rev-vdW-DF2": 0.36, "ωB97M-V": 0.09}, "agreement": "The slab's 5 methods with dispersion agree on the sign, and span 0.27 eV, or 87% of r²SCAN+rVV10's value."}, {"quantity": "the same, with the product in its settled form", "eV": {"r²SCAN+rVV10": 0.0, "HSE06-D3(BJ)": -0.03, "optB88-vdW": -0.13, "rev-vdW-DF2": 0.05, "ωB97M-V": -0.12}, "agreement": "The slab's 5 methods with dispersion disagree on the sign, and span 0.18 eV."}, {"quantity": "desorption energy of the by-product, which includes the surface's relaxation afterwards, with no barrier searched for", "eV": {"r²SCAN+rVV10": 0.28, "HSE06-D3(BJ)": 0.23, "optB88-vdW": 0.26, "rev-vdW-DF2": 0.21, "ωB97M-V": 0.26}, "agreement": "The slab's 5 methods with dispersion agree on the sign, and span 0.07 eV, or 25% of r²SCAN+rVV10's value."}], "notes": ["Where two minima follow each other on the path, the saddle between them wasn't located. They can differ in conformation or in bonding."], "states": [{"state": "the approximate top", "lengths_Å": {"H124–O106": 0.98, "Si71–O116": 1.65, "O116–H124": 2.33, "Si71–O106": 2.37}, "bonded_neighbours_Å": {"Si71": "O78 1.61, O65 1.63, O116 1.65, O66 1.68", "O106": "H107 0.97, H124 0.98", "O116": "C114 1.33, Si71 1.65", "H124": "O106 0.98"}, "bader_charges_e": {"Si71": 3.36, "O106": -1.26, "O116": -1.44, "H124": 0.62}, "gap_eV": {"r²SCAN+rVV10": 3.72, "HSE06-D3(BJ)": 4.82}, "dipole_e_Å": 0.09}, {"state": "the surface after the step", "is": "a minimum", "lengths_Å": {"Si71–O112": 1.63}, "bonded_neighbours_Å": {"Si71": "O65 1.60, O78 1.61, O112 1.63, O66 1.64", "O112": "C111 1.36, Si71 1.63", "O116": "C114 1.22"}, "bader_charges_e": {"Si71": 3.36, "O112": -1.44, "O116": -1.19}, "gap_eV": {"r²SCAN+rVV10": 3.5, "HSE06-D3(BJ)": 4.83}, "band_edges_from_the_vacuum_eV": {"r²SCAN+rVV10": {"highest_filled": -5.5, "lowest_empty": -2.0}, "HSE06-D3(BJ)": {"highest_filled": -6.41, "lowest_empty": -1.57}}, "dipole_e_Å": 0.1}, {"state": "the settled product", "bonded_neighbours_Å": {"Si71": "O78 1.64, O66 1.67, O65 1.67, O116 1.74, O112 1.87", "O112": "C111 1.27, Si71 1.87", "O116": "C114 1.31, Si71 1.74"}, "bader_charges_e": {"Si71": 3.36, "O112": -1.32, "O116": -1.37}, "gap_eV": {"r²SCAN+rVV10": 3.88, "HSE06-D3(BJ)": 4.78}, "dipole_e_Å": 0.45}, {"state": "the products together on the surface", "bonded_neighbours_Å": {"Si71": "O65 1.61, O78 1.61, O116 1.63, O66 1.64", "O106": "H124 0.96, H107 0.97", "O116": "C114 1.36, Si71 1.63", "H124": "O106 0.96"}, "bader_charges_e": {"Si71": 3.36, "O106": -1.18, "O116": -1.44, "H124": 0.58}, "gap_eV": {"r²SCAN+rVV10": 3.53, "HSE06-D3(BJ)": 4.87}, "dipole_e_Å": -0.19}], "vibrations_at_its_top": {"method": "r²SCAN+rVV10, harmonic, with imaginary wavenumbers written as negative", "moving_atoms": "C5H9O4Si", "zero_point_energy_less_the_reactants_eV": 0.08, "wavenumbers_per_cm": [3545, 3476, 3187, 3158, 3145, 3101, 3094, 3025, 3018, 1680, 1666, 1581, 1476, 1470, 1460, 1451, 1420, 1391, 1370, 1257, 1215, 1081, 1051, 1035, 1027, 965, 942, 933, 887, 852, 839, 747, 669, 657, 633, 584, 579, 543, 505, 446, 417, 368, 349, 311, 258, 223, 202, 191, 173, 166, 117, 108, 87, 77, 46, 35, -59]}, "positions_Å": {"the approximate top": "O65 10.74 1.72 13.47; O66 10.60 -0.83 13.83; Si71 10.31 0.63 14.60; O78 8.72 0.81 14.81; O106 10.40 2.54 16.00; H107 10.08 3.31 15.49; C110 15.24 1.85 15.74; C111 13.79 1.47 15.72; O112 12.96 2.26 15.25; C113 13.44 0.19 16.31; C114 12.19 -0.33 16.45; C115 11.92 -1.56 17.24; O116 11.08 0.24 16.00; H117 15.91 1.00 15.69; H118 15.43 2.37 16.69; H119 15.44 2.55 14.93; H120 14.25 -0.39 16.73; H121 11.32 -2.25 16.66; H122 12.83 -2.05 17.56; H123 11.33 -1.28 18.12; H124 11.37 2.55 15.89", "the surface after the step": "O65 10.69 1.79 13.41; O66 10.60 -0.81 13.90; Si71 10.29 0.68 14.50; O78 8.76 1.00 14.89; C110 12.05 -1.08 17.01; C111 12.28 0.19 16.27; O112 11.13 0.80 15.89; C113 13.50 0.72 16.05; C114 13.78 1.99 15.38; C115 15.23 2.41 15.38; O116 12.92 2.69 14.87; H117 12.98 -1.56 17.28; H118 11.45 -1.77 16.40; H119 11.47 -0.87 17.91; H120 14.35 0.16 16.43; H121 15.54 2.66 16.40; H122 15.88 1.60 15.05; H123 15.36 3.29 14.73"}, "notes_on_the_results": {"doubts": ["Intermediate 1 lies 0.57 eV above the path's start. No path up to it was converged, so a higher saddle may lie there."]}}, {"sort": "scission of its O–H bond", "equation": "Hacac → acac* + H*, by O–H scission, opening one of the face's Si–O bonds", "reacting_bonds": {"where_the_path's_search_began": "with the molecule's H brought to an O atom bonded to two Si, and its O to a Si atom bonded to four O, across the bond between those", "bonds_to_form": ["H124–O89", "O112–Si75"], "bonds_to_break": ["O116–H124", "O89–Si75"]}, "outcome": "One saddle was found on the path. Another proposed path has a saddle 0.10 eV lower in r²SCAN+rVV10, but was passed over, as its product was poorer or its other stages higher or not found.", "values": [{"quantity": "barrier, from the bound molecule to the highest saddle", "eV": {"r²SCAN+rVV10": 1.67, "HSE06-D3(BJ)": 1.73, "optB88-vdW": 1.73, "rev-vdW-DF2": 1.68, "ωB97M-V": 1.67}, "agreement": "The slab's 5 methods with dispersion span 0.06 eV, or 4% of r²SCAN+rVV10's value."}, {"quantity": "energy of the highest saddle, from the reactants apart", "eV": {"r²SCAN+rVV10": 0.83, "HSE06-D3(BJ)": 0.84, "optB88-vdW": 0.72, "rev-vdW-DF2": 0.89, "ωB97M-V": 0.8}, "agreement": "The slab's 5 methods with dispersion agree on the sign, and span 0.17 eV, or 20% of r²SCAN+rVV10's value."}, {"quantity": "reaction energy with all the products on the surface, from the reactants apart", "eV": {"r²SCAN+rVV10": -1.02, "HSE06-D3(BJ)": -1.0, "optB88-vdW": -1.01, "rev-vdW-DF2": -0.82, "ωB97M-V": -1.08}, "agreement": "The slab's 5 methods with dispersion agree on the sign, and span 0.26 eV, or 25% of r²SCAN+rVV10's value."}], "states": [{"state": "the saddle", "is": "a saddle", "energy_eV": 0.83, "lengths_Å": {"H124–O89": 1.04, "O112–Si75": 1.71, "O116–H124": 1.43, "O89–Si75": 2.03}, "angles_deg": {"O116–H124–O89": 175, "Si75–O89–H124": 97, "O89–Si75–O112": 112}, "imaginary_wavenumber_per_cm": 60, "bonded_neighbours_Å": {"Si75": "O73 1.63, O80 1.66, O64 1.66, O112 1.71, O89 2.03", "O89": "H124 1.04, Si62 1.68, Si75 2.03", "O112": "C111 1.32, Si75 1.71", "O116": "C114 1.25", "H124": "O89 1.04"}, "bader_charges_e": {"Si75": 3.35, "O89": -1.56, "O112": -1.4, "O116": -1.23, "H124": 0.68, "sum over the atoms from the gas": -0.11}, "gap_eV": {"r²SCAN+rVV10": 3.89, "HSE06-D3(BJ)": 4.76}, "dipole_e_Å": 0.46}, {"state": "the path's end", "is": "a minimum", "energy_eV": -1.02, "lengths_Å": {"H124–O89": 0.96, "O112–Si75": 1.74, "O116–H124": 3.19, "O89–Si75": 3.72}, "bonded_neighbours_Å": {"Si75": "O80 1.61, O73 1.63, O64 1.66, O112 1.74, O116 1.97", "O89": "H124 0.96, Si62 1.62", "O112": "C111 1.32, Si75 1.74", "O116": "C114 1.26, Si75 1.97", "H124": "O89 0.96"}, "bader_charges_e": {"Si75": 3.36, "O89": -1.45, "O112": -1.39, "O116": -1.27, "H124": 0.62, "sum over the atoms from the gas": -0.2}, "gap_eV": {"r²SCAN+rVV10": 3.95, "HSE06-D3(BJ)": 4.88}, "dipole_e_Å": 0.82, "other_bonds_since_the_reactants": "Si75–O116 formed"}]}], "rates": {"about": "Rates are by transition-state theory, from each named method's energies on r²SCAN+rVV10's structures, with a value for each temperature. The spread is the range of the methods' logarithms. rev-vdW-DF2 and optB88-vdW are close kin, so their agreement shows little. Gases are ideal, with their translation, rigid rotation, symmetry number and spin. Calculated vibrations are r²SCAN+rVV10's harmonic ones, of the whole molecule and of the surface's light atoms that it engages. A small imaginary one counts as real, and any under 50 cm⁻¹ is raised to that. Estimated vibrations come from a rule of ours, which turns a gas's rigid motions into soft vibrations and is fitted to calculated ones, so their prefactors are only typical ones. On 919 calculated states, most of them outside that fit, it misses the free energy's thermal part by 12% on average (about 13-fold in a rate at 280 °C), and by far more with bulky ligands, so it's shifted to match a like calculated state where there is one. Every site is taken to cover 0.2 nm², to match the calculated one, to ignore its neighbours and to trap each molecule that strikes it while it's empty. Desorption follows from that by detailed balance. “At once” marks a constant over kT/h, about 10¹³ s⁻¹, where this theory fails and no spread is given. A reaction's rate is how fast an unreacted site is converted for good, if that were its only reaction. A product can fall back until its by-product leaves, or until a further step uses it up, which is assumed to take a second. Only the time that a site spends unreacted is counted, so a rate can exceed that step's. The rate includes the wait for a molecule, so it can't exceed the collisions, and methods that all reach that limit may still differ on the barrier. Tunnelling, other conformers and a weakly bound molecule's free gliding are left out, so the spread isn't the whole error. These are single steps on an ideal face, and not rates of growth.", "celsius": [150, 250, 350, 450], "gas_pressure_Pa": 10, "log10_collisions_with_a_site_per_second": [4.4, 4.4, 4.3, 4.3], "the_whole_molecule": {"vibrations": "calculated", "entropy_of_adsorption_J_per_mol_K_at_250_C_and_1_bar": -179, "desorption": {"log10_prefactor_per_second_at_250_C": 17.5, "arrhenius_activation_energy_eV_at_250_C": {"r²SCAN+rVV10": 0.73, "rev-vdW-DF2": 0.68, "optB88-vdW": 0.89, "HSE06-D3(BJ)": 0.78, "ωB97M-V": 0.76}, "log10_rate_constant_per_second": {"r²SCAN+rVV10": [8.8, 10.5, 11.6, 12.4], "rev-vdW-DF2": [9.4, 11.0, 12.0, 12.8], "optB88-vdW": [6.8, 8.9, 10.3, 11.2], "HSE06-D3(BJ)": [8.2, 10.0, 11.2, 12.0], "ωB97M-V": [8.5, 10.2, 11.4, 12.2], "spread": [2.6, 2.1, 1.7, 1.6]}}, "log10_share_of_sites_taken_if_it_did_not_react": {"r²SCAN+rVV10": [-4.4, -6.1, -7.3, -8.1], "rev-vdW-DF2": [-5.0, -6.6, -7.7, -8.5], "optB88-vdW": [-2.4, -4.5, -5.9, -6.9], "HSE06-D3(BJ)": [-3.8, -5.6, -6.9, -7.7], "ωB97M-V": [-4.1, -5.9, -7.1, -7.9], "spread": [2.6, 2.1, 1.8, 1.6]}}, "reactions": [{"equation": "OH* + Hacac → acac* + H₂O", "note": "An approximate top stands in for its transition state, so its rate is rough.", "vibrations": "calculated", "over_its_transition_state_from_the_bound_molecule": {"log10_prefactor_per_second_at_250_C": 11.7, "arrhenius_activation_energy_eV_at_250_C": {"r²SCAN+rVV10": 1.17, "rev-vdW-DF2": 1.27, "optB88-vdW": 1.22, "HSE06-D3(BJ)": 1.26, "ωB97M-V": 1.1}, "log10_rate_constant_per_second": {"r²SCAN+rVV10": [-2.2, 0.4, 2.2, 3.6], "rev-vdW-DF2": [-3.4, -0.5, 1.4, 2.9], "optB88-vdW": [-2.8, 0.0, 1.9, 3.2], "HSE06-D3(BJ)": [-3.3, -0.4, 1.5, 3.0], "ωB97M-V": [-1.4, 1.1, 2.8, 4.1], "spread": [2.0, 1.6, 1.4, 1.2]}}, "log10_reverse_rate_constant_per_second": {"r²SCAN+rVV10": [7.5, 8.1, 8.5, 8.8], "rev-vdW-DF2": [7.0, 7.8, 8.2, 8.6], "optB88-vdW": [6.6, 7.4, 7.9, 8.3], "HSE06-D3(BJ)": [6.7, 7.5, 8.0, 8.4], "ωB97M-V": [6.2, 7.1, 7.7, 8.1], "spread": [1.3, 1.0, 0.8, 0.7]}, "desorption_of_its_by_product": {"log10_rate_constant_per_second": {"r²SCAN+rVV10": [12.7, "at once", "at once", "at once"], "rev-vdW-DF2": ["at once", "at once", "at once", "at once"], "optB88-vdW": ["at once", "at once", "at once", "at once"], "HSE06-D3(BJ)": ["at once", "at once", "at once", "at once"], "ωB97M-V": [12.9, "at once", "at once", "at once"]}}, "log10_chance_that_a_colliding_molecule_reacts_before_it_leaves": {"r²SCAN+rVV10": [-11.0, -10.1, -9.4, -8.8], "rev-vdW-DF2": [-12.9, -11.5, -10.6, -9.9], "optB88-vdW": [-9.6, -8.9, -8.4, -8.0], "HSE06-D3(BJ)": [-11.5, -10.4, -9.6, -9.1], "ωB97M-V": [-9.9, -9.1, -8.5, -8.1], "spread": [3.3, 2.6, 2.2, 1.9]}, "log10_rate_per_site_per_second_if_it_were_the_only_reaction": {"r²SCAN+rVV10": [-6.6, -5.7, -5.0, -4.5], "rev-vdW-DF2": [-8.5, -7.2, -6.3, -5.6], "optB88-vdW": [-5.2, -4.6, -4.1, -3.7], "HSE06-D3(BJ)": [-7.1, -6.0, -5.3, -4.8], "ωB97M-V": [-5.4, -4.7, -4.2, -3.8], "spread": [3.3, 2.6, 2.2, 1.9]}}, {"equation": "Hacac → acac* + H*, by O–H scission, opening one of the face's Si–O bonds", "vibrations": "calculated and estimated", "over_its_transition_state_from_the_bound_molecule": {"log10_prefactor_per_second_at_250_C": 12.1, "log10_rate_constant_per_second": {"r²SCAN+rVV10": [-8.0, -4.1, -1.5, 0.4], "rev-vdW-DF2": [-8.1, -4.2, -1.6, 0.3], "optB88-vdW": [-8.7, -4.7, -2.0, -0.1], "HSE06-D3(BJ)": [-8.7, -4.7, -2.0, -0.1], "ωB97M-V": [-7.9, -4.1, -1.5, 0.4], "spread": [0.8, 0.6, 0.5, 0.5]}}, "log10_rate_per_site_per_second_if_it_were_the_only_reaction": {"r²SCAN+rVV10": [-12.4, -10.3, -8.8, -8.0], "rev-vdW-DF2": [-13.1, -10.9, -9.4, -9.1], "optB88-vdW": [-11.1, -9.2, -8.0, -7.8], "HSE06-D3(BJ)": [-12.5, -10.4, -8.9, -8.1], "ωB97M-V": [-12.0, -10.0, -8.6, -7.7], "spread": [2.0, 1.7, 1.4, 1.4]}}]}, "run_times": ["placing of the adsorbate's starts, by geometry alone: 4 s on 4 vCPUs (AMD EPYC).", "relaxations with a learned potential, and not DFT, 2 runs (124 atoms): 3 to 46 s each on one shared H100.", "anneals by molecular dynamics, and relaxations with a learned potential, and not DFT, 3 runs (121 to 124 atoms): 38 to 88 s each on one shared H100.", "search for poses with the learned potential PET-MAD-S 1.6.0 and D3 (124 atoms): 1,304 s on 16 vCPUs (AMD EPYC).", "r²SCAN+rVV10 relaxation, with the learned potential PET-MAD choosing the steps, 16 runs (109 to 124 atoms): 38 to 159 s each on 16 vCPUs (AMD EPYC, Intel Xeon).", "r²SCAN+rVV10 single point, with a search for lower electronic states, 19 runs (109 to 124 atoms): 48 to 151 s each on 16 vCPUs (AMD EPYC, Intel Xeon).", "r²SCAN+rVV10 relaxation of a molecule in the DFT code, with the learned potential PET-MAD choosing the steps, 2 runs (3 to 15 atoms): 16 to 41 s each on 8 vCPUs (AMD EPYC).", "r²SCAN+rVV10 single point of a molecule in the DFT code, with a search for lower electronic states, 2 runs (3 to 15 atoms): 15 to 29 s each on 8 vCPUs (AMD EPYC).", "search for the step's paths with the learned potential PET-MAD and D3(BJ), 2 runs (124 atoms): 5,428 to 5,592 s each on 16 vCPUs (AMD EPYC).", "first guesses at the step's saddles with the learned potential PET-MAD and D3(BJ), 2 runs (124 atoms): 429 to 462 s each on 16 vCPUs (AMD EPYC, Intel Xeon).", "searches for saddles and their ends with a learned potential, and not DFT, 6 runs (124 atoms): 34 to 322 s each on one shared H100.", "turning groups about their bonds, with no energies, 2 runs: 2 s each on 4 vCPUs (AMD EPYC).", "checks of the proposed structures with the learned potential PET-MAD and D3(BJ), 2 runs (124 atoms): 154 to 211 s each on 8 vCPUs (AMD EPYC, Intel Xeon).", "r²SCAN+rVV10 search for saddles and their ends in the DFT code, with the learned potential PET-MAD choosing the steps, 2 runs (124 atoms): 870 to 3,897 s each on 16 vCPUs (AMD EPYC).", "rev-vdW-DF2 single point of a molecule in the DFT code, with a search for lower electronic states, 2 runs (3 to 15 atoms): 12 to 19 s each on 8 vCPUs (AMD EPYC).", "optB88-vdW single point of a molecule in the DFT code, with a search for lower electronic states, 2 runs (3 to 15 atoms): 8 to 19 s each on 8 vCPUs (AMD EPYC).", "HSE06-D3(BJ) single point of a molecule in the DFT code, with a search for lower electronic states, 2 runs (3 to 15 atoms): 10 to 25 s each on 8 vCPUs (AMD EPYC).", "ωB97M-V single point of a molecule in the DFT code, with a search for lower electronic states, 2 runs (3 to 15 atoms): 33 to 61 s each on 8 vCPUs (AMD EPYC).", "rev-vdW-DF2 single point, with a search for lower electronic states, 5 runs (109 to 124 atoms): 34 to 101 s each on 16 vCPUs (AMD EPYC, Intel Xeon).", "optB88-vdW single point, with a search for lower electronic states, 5 runs (109 to 124 atoms): 43 to 142 s each on 16 vCPUs (AMD EPYC, Intel Xeon).", "HSE06-D3(BJ) single point, with a search for lower electronic states, 2 runs (109 to 124 atoms): 14 to 16 s each on one H200.", "ωB97M-V single point, with a search for lower electronic states, 2 runs (109 to 124 atoms): 32 to 36 s each on one H200.", "rev-vdW-DF2 single points on 4 structures in the DFT code, with a search for lower electronic states (124 atoms): 152 s on 16 vCPUs (AMD EPYC).", "optB88-vdW single points on 4 structures in the DFT code, with a search for lower electronic states (124 atoms): 158 s on 16 vCPUs (AMD EPYC).", "HSE06-D3(BJ) single points on 4 structures in the DFT code, with a search for lower electronic states (124 atoms): 56 s on one H200.", "ωB97M-V single points on 4 structures in the DFT code, with a search for lower electronic states (124 atoms): 167 s on one H200.", "rev-vdW-DF2 single points on 3 structures in the DFT code, with a search for lower electronic states (124 atoms): 121 s on 16 vCPUs (AMD EPYC).", "optB88-vdW single points on 3 structures in the DFT code, with a search for lower electronic states (124 atoms): 124 s on 16 vCPUs (AMD EPYC).", "HSE06-D3(BJ) single points on 3 structures in the DFT code, with a search for lower electronic states (124 atoms): 44 s on one H200.", "ωB97M-V single points on 3 structures in the DFT code, with a search for lower electronic states (124 atoms): 96 s on one H200.", "r²SCAN+rVV10 force constants by finite differences in the DFT code, 17 runs (109 to 124 atoms): 55 to 1,802 s each on 16 vCPUs (AMD EPYC, Intel Xeon).", "r²SCAN+rVV10 force constants by finite differences in the DFT code, 2 runs (3 to 15 atoms): 36 to 761 s each on 8 vCPUs (AMD EPYC, Intel Xeon).", "HSE06-D3(BJ) single point, with a search for lower electronic states, 3 runs (121 to 124 atoms): 211 to 307 s each on 16 vCPUs (Intel Xeon).", "ωB97M-V single point, with a search for lower electronic states, 3 runs (121 to 124 atoms): 771 to 1,084 s each on 16 vCPUs (AMD EPYC, Intel Xeon)."]}